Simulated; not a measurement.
{"formula": "MgCd4O5", "space_group": "I-4", "property": "Raman spectrum", "method": {"name": "harmonic modes at Γ, from force constants, Born charges and Raman tensors by perturbation theory in r²SCAN, with Placzek's formula for a powder's areas at 532 nm and 300 K, off resonance", "program": "The DFT code, with our own scripts for the modes, their symmetries and their areas", "known_error": "In our tests on 40 insulators, half of 110 measured Raman lines were met within 1.4%, and nine in ten within 7%."}, "notes": ["Strongest means of largest area. Widths aren't calculated, and a narrow line may stand taller.", "Only a few kinds of bond are examined in naming a mode's motion, so it may also stretch others.", "Stability away from Γ wasn't calculated.", "The remaining notes are on the crystal's structure and ground state.", "Another structure of this formula, one from Alexandria in space group I4/m, lies 56 meV per atom below the crystal.", "The gap of an oxide of Zn, Cd, In or tetravalent Sn in r²SCAN is often half the real one."], "caution": "Some of these results are doubtful; see the notes after them.", "structure": {"cell": {"a": 7.83, "c": 4.981}, "sites": [["Mg", "2a", 0, 0, 0], ["Cd", "8g", 0.1029, 0.2948, 0.5019], ["O", "2c", 0, 0.5, 0.25], ["O", "8g", 0.0898, 0.8146, 0.7725]], "relaxed_in": "r²SCAN", "starting_structure": "a calculated one, made by putting other elements into a structure from the Materials Project or the Crystallography Open Database and relaxing it with the learned potential PET-OMat"}, "values": {"lines_allowed_by_symmetry": 20, "strongest_line_cm-1": null, "strongest_line_percent_of_area": null, "strongest_line_efficiency_1e-9_per_cm_per_sr": null, "total_efficiency_1e-9_per_cm_per_sr": null, "lines": [{"frequency_cm-1": 80, "symmetry": "A", "area_percent_of_strongest": null, "kinetic_energy_and_motion": "Cd 93%"}, {"frequency_cm-1": 86, "symmetry": "B", "area_percent_of_strongest": null, "kinetic_energy_and_motion": "Cd 94%"}, {"frequency_cm-1": 89, "symmetry": "E", "area_percent_of_strongest": null, "kinetic_energy_and_motion": "Cd 90%"}, {"frequency_cm-1": 102, "symmetry": "A", "area_percent_of_strongest": null, "kinetic_energy_and_motion": "Cd 94%"}, {"frequency_cm-1": 120, "symmetry": "E", "area_percent_of_strongest": null, "kinetic_energy_and_motion": "Cd 89%"}, {"frequency_cm-1": 133, "symmetry": "B", "area_percent_of_strongest": null, "kinetic_energy_and_motion": "Cd 88%"}, {"frequency_cm-1": 166, "symmetry": "A", "area_percent_of_strongest": null, "kinetic_energy_and_motion": "Cd 99%"}, {"frequency_cm-1": 256, "symmetry": "B", "area_percent_of_strongest": null, "kinetic_energy_and_motion": "Mg 46%, O 32%, Cd 22%"}, {"frequency_cm-1": 262, "symmetry": "E", "area_percent_of_strongest": null, "kinetic_energy_and_motion": "Mg 42%, O 33%, Cd 25%"}, {"frequency_cm-1": 368, "symmetry": "E", "area_percent_of_strongest": null, "kinetic_energy_and_motion": "O 82%"}, {"frequency_cm-1": 372, "symmetry": "B", "area_percent_of_strongest": null, "kinetic_energy_and_motion": "O 83%"}, {"frequency_cm-1": 377, "symmetry": "A", "area_percent_of_strongest": null, "kinetic_energy_and_motion": "O 92%"}, {"frequency_cm-1": 411, "symmetry": "E", "area_percent_of_strongest": null, "kinetic_energy_and_motion": "O 92%"}, {"frequency_cm-1": 414, "symmetry": "B", "area_percent_of_strongest": null, "kinetic_energy_and_motion": "O 93%"}, {"frequency_cm-1": 431, "symmetry": "A", "area_percent_of_strongest": null, "kinetic_energy_and_motion": "O 95%"}, {"frequency_cm-1": 454, "symmetry": "B", "area_percent_of_strongest": null, "kinetic_energy_and_motion": "O 94%"}, {"frequency_cm-1": 457, "symmetry": "E", "area_percent_of_strongest": null, "kinetic_energy_and_motion": "O 97%"}, {"frequency_cm-1": 505, "symmetry": "A", "area_percent_of_strongest": null, "kinetic_energy_and_motion": "O 99%; stretches Mg–O"}, {"frequency_cm-1": 514, "symmetry": "E", "area_percent_of_strongest": null, "kinetic_energy_and_motion": "O 66%, Mg 34%; stretches Mg–O"}, {"frequency_cm-1": 517, "symmetry": "B", "area_percent_of_strongest": null, "kinetic_energy_and_motion": "O 69%, Mg 30%; stretches Mg–O"}], "optical_modes_by_where_symmetry_allows_them": {"Raman": "6A", "Raman and infrared": "7B + 7E"}, "mean_electronic_permittivity": 5.23}, "ground_state": {"method": "r²SCAN", "program": "dft", "energy_above_hull_meV_per_atom": 102, "magnetic_order": "none"}, "notes_on_the_results": {"notes": ["In r²SCAN the least direct gap is only 0.68 eV, under our limit of 0.7 eV, below which a response of third order depends strongly on the gap, and may not be converged. So the lines' areas are unsettled, and nothing that rests on them counts as a value.", "By the unsettled areas, the line of largest area, at 262 cm⁻¹ and of symmetry E, has an efficiency of 147 × 10⁻⁹ per cm and steradian, and 21% of the area of all the transverse lines. Together, they have 693 × 10⁻⁹ per cm and steradian.", "The line at 120 cm⁻¹ is 92% as strong as the strongest, so a small error could make them change places.", "With a least direct gap of only 0.68 eV in r²SCAN, the Raman strengths are rough, and in our test a gap of 1.2 eV gave ZnO the wrong strongest line. They grow fast as a gap narrows, so any error in the gap shows in them, and a laser of 2.33 eV that is near the real gap, or above it, gives other strengths, by resonance.", "Polar modes are given at their transverse frequencies, with only the Raman area that is scattered within about 15 cm⁻¹ of those. Their longitudinal and oblique waves scatter at other frequencies, up to 554 cm⁻¹, and are left out of the lines, the total and the shares."]}, "run_times": {"this_property": ["r²SCAN DFPT Γ-point phonons, permittivity and Born charges with their ground state (10 atoms, 256 k-points, 12×12×12 k-mesh for the density and further k-points of its own for the field's response): 3.1 min on 16 vCPUs (AMD EPYC).", "r²SCAN DFPT Raman tensors and χ⁽²⁾ with their ground state (10 atoms, 5×5×5 k-mesh, 16×16×16 k-mesh for the density and further k-points of its own for the field's response): 31 min on 16 vCPUs (AMD EPYC).", "Together these used 9.2 vCPU-hours."]}}